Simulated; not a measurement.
{"material": "amorphous SiO₂/largely crystalline HfO₂ with an oxide layer of 50% Tb and 50% Tm", "family": "dipole layers between amorphous silica and largely crystalline hafnia", "design": {"dopant": "Tb", "codopant": "Tm", "share": 50}, "added_cations_1e14_per_cm2": {"Tb": 3.63, "Tm": 3.63}, "method": "Learned potentials made this structure. NEP89 quenched the two films, and PET-MAD relaxed them, and then, with every mass set to 25 u, melted the middle of the stack at 5000 K, held it at 3200 K for 4.5 ps, cooled it to 1400 K in 9 ps and then to 100 K, and relaxed it. r²SCAN in our DFT code at 500 eV (PAW, Γ point, dipole correction) then relaxed it for up to 12 steps, towards 0.12 eV/Å. Atoms tagged 0 stayed where the potentials put them, and those tagged 2 moved as one body. The undoped stacks' and crystalline oxides' values were calculated beforehand in our DFT code, with the same PAW files. A threshold shift is the vacuum step of a blank, which is the same stack with a layer of HfO₂, less this stack's. The learned potential is poor for open 4f shells, so it melted Y in place of Tb, and only the DFT relaxation tells the two apart. There Tb is trivalent, with its 4f electrons held in the core, so their levels are left out of the gap. The learned potential is poor for open 4f shells, so it melted Lu in place of Tm, and only the DFT relaxation tells the two apart. There Tm is trivalent, with its 4f electrons held in the core, so their levels are left out of the gap.", "check_against_measurements": "This method missed its check: for six elements, differences between mean shifts were 0.32 V off, where 0.25 was allowed and predicting no change gives 0.44. That supports a large change's direction, and not its size. The other quantities are unchecked. No measured shift was compared for Tb. No measured shift was compared for Tm.", "limits": "There is no silicon channel, gate metal or fixed charge, and the layer was put at the interface by hand. The potentials have no explicit long-range electrostatics. PET-MAD's energies favour large dipoles more than r²SCAN's do, so it probably exaggerates differences between layers. The slab's free faces can set its gap. The melt's height is fixed by an assumed volume for each oxide, which the added thickness mostly repeats.", "note": "This is one small glass. Its step scatters from glass to glass by 0.6 to 1.2 V, depending on the layer, so only the mean of many is a prediction. A state's shares are as our DFT code divides it among the atoms, and another division would give other shares.", "caution": "Some of these results are doubtful; see the notes after them.", "zero_of_the_shifts": "The blank only adds HfO₂ to HfO₂, which should shift nothing, yet its vacuum step lies 0.26 ± 0.05 V from that of the stack with no layer, for an unknown cause. So the zero of these shifts is unsure by about that much, and those from the blank were mostly more negative than the measured ones.", "threshold_shift_of_all_cells_V": {"mean": -0.295, "standard_error": 0.077, "cells": 128, "mean_from_the_stack_with_no_layer": -0.03}, "r2SCAN": {"vacuum_step_hafnia_less_silica_eV": -0.481, "slab_gap_eV": 4.219, "highest_filled_state_shares": {"Si": 0.0, "O": 0.95, "Hf": 0.04, "Tm": 0.0, "Tb": 0.0}, "lowest_empty_state_shares": {"Si": 0.08, "O": 0.58, "Hf": 0.16, "Tm": 0.09, "Tb": 0.09}, "threshold_shift_V": -1.124, "largest_force_left_eV_per_angstrom": 0.338, "dopants": {"Tb": {"effective_coordination_number": 5.81, "oxygen_bond_angstrom": 2.275, "share_of_its_oxygens_on_Si": 0.32, "share_of_its_oxygens_on_Hf": 0.68}, "Tm": {"effective_coordination_number": 5.02, "oxygen_bond_angstrom": 2.198, "share_of_its_oxygens_on_Si": 0.72, "share_of_its_oxygens_on_Hf": 0.22}}, "Si_O_Si_bridges": 40, "oxygens_on_one_Si": 17, "O_O_bonds": 0}, "structure_from_the_learned_potentials": {"cell_angstrom": [10.5, 10.5, 29.0], "elements": "Si Si O O Si O O Si O Si Si Si O O O O Si Si O O O O Si O O O O O Si O Si O O O O O Si O Si O Si O O O O O O O O O Si O Si Si Si Si O Si O O O O O Si Si O O O O O O Si O Hf O Hf O O O O O O O O O Hf O Hf Hf O O O O O O Hf Hf O Hf Hf O O O O O O Hf Hf O Hf Hf Hf O O Hf O Hf O O Hf O Hf O O Hf Hf O Hf O O O O O O Hf O O O O Hf O Hf O O Tm O Tb O Tm O Tb Tb O Tm O O O O O O Tb O Tm O", "tags": "01100001000110100010110101011010010101101011100000010111000111101101010122212111112121121221121211112112222111212221222222221211222111221122111111111111111111111111", "positions_angstrom": [[4.136, 7.156, 6.228], [8.258, 0.439, 11.74], [5.44, 3.354, 10.408], [8.192, 3.64, 8.547], [0.783, 10.255, 5.88], [3.46, 0.611, 8.913], [5.888, 6.121, 8.447], [6.16, 4.047, 11.729], [10.328, 5.417, 7.825], [1.398, 2.364, 6.374], [1.23, 7.497, 5.8], [2.488, 9.124, 15.924], [10.264, 7.027, 12.098], [1.045, 3.868, 5.95], [3.417, 4.969, 10.767], [9.166, 0.664, 8.746], [3.33, 0.616, 7.305], [4.938, 7.411, 8.844], [1.832, 3.499, 15.904], [4.761, 0.127, 6.766], [7.56, 1.165, 15.06], [4.915, 0.736, 14.243], [5.347, 4.935, 7.425], [3.247, 0.476, 11.62], [4.253, 4.158, 8.334], [2.227, 9.442, 14.307], [7.31, 9.97, 6.981], [1.261, 6.159, 9.684], [10.122, 8.395, 11.146], [4.71, 5.647, 6.109], [8.318, 2.998, 10.096], [0.608, 2.029, 7.755], [0.932, 1.259, 5.245], [1.076, 0.768, 10.01], [3.703, 7.352, 7.787], [1.524, 2.108, 13.743], [5.804, 9.42, 7.05], [6.536, 9.409, 14.971], [4.212, 6.229, 11.475], [8.168, 1.87, 6.6], [10.461, 1.568, 9.157], [9.794, 10.191, 6.477], [9.961, 2.805, 10.106], [8.845, 9.444, 11.281], [0.941, 9.2, 11.803], [0.265, 6.257, 5.356], [1.03, 7.616, 7.429], [5.348, 8.243, 5.982], [2.071, 10.156, 6.899], [5.714, 8.797, 8.553], [7.937, 3.423, 6.973], [2.852, 2.676, 10.279], [8.584, 0.428, 7.224], [2.65, 1.048, 10.225], [3.995, 3.747, 9.849], [0.901, 3.414, 14.568], [6.418, 3.913, 6.796], [10.377, 4.962, 6.263], [2.784, 7.264, 5.372], [4.469, 7.449, 10.406], [0.978, 4.764, 13.631], [7.731, 1.534, 10.589], [5.643, 5.615, 11.884], [0.256, 6.779, 8.594], [5.342, 8.231, 15.115], [1.558, 7.825, 16.299], [2.973, 2.084, 6.676], [9.948, 7.884, 9.55], [0.846, 8.879, 5.029], [7.727, 4.039, 11.223], [8.918, 4.305, 6.018], [6.475, 0.353, 14.182], [3.614, 0.334, 23.907], [10.233, 7.332, 22.443], [6.1, 2.082, 22.143], [8.602, 5.468, 16.572], [6.097, 5.581, 22.15], [7.167, 3.894, 16.349], [7.51, 9.357, 17.95], [7.209, 3.849, 19.937], [9.063, 7.166, 17.626], [10.109, 7.123, 20.106], [0.848, 9.08, 22.151], [9.864, 3.249, 15.151], [0.846, 5.583, 22.156], [0.872, 0.394, 18.433], [7.544, 0.187, 20.111], [2.32, 2.083, 23.535], [6.187, 0.334, 18.731], [8.862, 3.831, 23.912], [8.823, 2.087, 21.947], [2.366, 0.168, 19.787], [1.831, 2.428, 18.765], [3.576, 2.089, 21.951], [10.13, 0.335, 20.194], [10.233, 3.832, 22.44], [3.5, 1.99, 19.818], [8.736, 6.662, 14.985], [8.468, 2.35, 16.331], [6.122, 3.833, 18.278], [6.098, 9.081, 22.148], [10.075, 1.662, 17.527], [10.43, 9.118, 18.303], [3.574, 9.08, 21.954], [3.611, 3.832, 23.909], [8.82, 5.581, 21.955], [2.319, 5.581, 23.54], [3.571, 9.075, 19.873], [7.55, 7.412, 20.02], [8.78, 9.018, 19.694], [2.319, 9.08, 23.538], [8.596, 5.548, 19.876], [8.862, 0.334, 23.902], [8.86, 7.332, 23.913], [7.568, 9.08, 23.536], [9.333, 4.023, 17.911], [10.236, 0.332, 22.435], [6.421, 3.831, 23.961], [3.571, 5.581, 21.953], [7.57, 2.083, 23.532], [3.61, 7.331, 23.908], [4.986, 0.332, 22.437], [6.423, 0.334, 23.961], [1.171, 3.83, 23.967], [0.646, 7.134, 18.102], [7.568, 5.58, 23.538], [4.719, 5.411, 18.27], [3.418, 5.693, 19.743], [1.173, 0.333, 23.961], [1.17, 7.334, 23.971], [6.42, 7.332, 23.964], [0.237, 5.646, 16.553], [4.885, 2.067, 18.365], [4.819, 0.395, 20.355], [4.982, 3.832, 22.436], [8.822, 9.078, 21.953], [9.947, 4.005, 20.377], [2.371, 7.641, 19.178], [0.848, 2.084, 22.148], [4.983, 7.33, 22.437], [4.241, 3.852, 20.272], [0.846, 3.792, 17.606], [4.672, 7.278, 20.299], [2.071, 10.345, 16.874], [1.211, 5.542, 11.593], [2.923, 6.747, 12.331], [3.765, 2.068, 13.216], [6.247, 7.281, 16.079], [0.396, 0.062, 13.523], [4.05, 8.69, 16.0], [8.81, 2.188, 19.743], [0.254, 6.984, 14.536], [4.892, 9.274, 18.423], [3.213, 8.917, 12.544], [6.913, 0.162, 12.632], [4.82, 8.046, 13.605], [9.918, 9.148, 14.737], [9.406, 1.123, 12.595], [7.352, 1.896, 17.993], [5.545, 3.257, 12.963], [6.053, 7.367, 18.367], [7.298, 5.571, 18.185], [8.31, 8.591, 16.018], [1.676, 5.266, 18.725]]}, "structure_after_r2SCAN": {"cell_angstrom": [10.5, 10.5, 29.0], "elements": "Si Si O O Si O O Si O Si Si Si O O O O Si Si O O O O Si O O O O O Si O Si O O O O O Si O Si O Si O O O O O O O O O Si O Si Si Si Si O Si O O O O O Si Si O O O O O O Si O Hf O Hf O O O O O O O O O Hf O Hf Hf O O O O O O Hf Hf O Hf Hf O O O O O O Hf Hf O Hf Hf Hf O O Hf O Hf O O Hf O Hf O O Hf Hf O Hf O O O O O O Hf O O O O Hf O Hf O O Tm O Tb O Tm O Tb Tb O Tm O O O O O O Tb O Tm O", "tags": "01100001000110100010110101011010010101101011100000010111000111101101010122212111112121121221121211112112222111212221222222221211222111221122111111111111111111111111", "positions_angstrom": [[4.136, 7.156, 6.228], [8.177, 0.37, 11.584], [5.419, 3.218, 10.395], [8.192, 3.64, 8.547], [0.783, 10.255, 5.88], [3.46, 0.611, 8.913], [5.888, 6.121, 8.447], [6.098, 3.833, 11.775], [10.328, 5.417, 7.825], [1.398, 2.364, 6.374], [1.23, 7.497, 5.8], [2.576, 8.874, 15.374], [10.274, 6.836, 11.823], [1.045, 3.868, 5.95], [3.57, 5.031, 10.79], [9.166, 0.664, 8.746], [3.33, 0.616, 7.305], [4.938, 7.411, 8.844], [1.781, 3.221, 15.435], [4.761, 0.127, 6.766], [7.602, 0.535, 14.87], [4.941, 0.341, 14.215], [5.347, 4.935, 7.425], [3.225, 0.566, 11.574], [4.253, 4.158, 8.334], [2.336, 9.42, 13.824], [7.31, 9.97, 6.981], [1.404, 6.317, 9.58], [10.103, 8.218, 10.963], [4.71, 5.647, 6.109], [8.273, 2.947, 10.079], [0.608, 2.029, 7.755], [0.932, 1.259, 5.245], [1.071, 0.83, 10.035], [3.703, 7.352, 7.787], [1.372, 1.918, 13.304], [5.804, 9.42, 7.05], [6.579, 8.837, 14.356], [4.351, 6.302, 11.736], [8.168, 1.87, 6.6], [10.449, 1.584, 9.154], [9.794, 10.191, 6.477], [9.926, 2.806, 10.106], [8.97, 9.408, 11.254], [1.03, 8.993, 11.349], [0.265, 6.257, 5.356], [1.03, 7.616, 7.429], [5.348, 8.243, 5.982], [2.071, 10.156, 6.899], [5.714, 8.797, 8.553], [7.937, 3.423, 6.973], [2.752, 2.807, 10.14], [8.584, 0.428, 7.224], [2.652, 1.172, 10.196], [4.032, 3.793, 9.864], [0.786, 3.207, 14.134], [6.418, 3.913, 6.796], [10.377, 4.962, 6.263], [2.784, 7.264, 5.372], [4.495, 7.425, 10.431], [0.92, 4.569, 13.268], [7.663, 1.451, 10.428], [5.692, 5.401, 11.976], [0.256, 6.779, 8.594], [5.395, 7.68, 14.486], [1.601, 7.608, 15.745], [2.973, 2.084, 6.676], [9.758, 7.773, 9.406], [0.846, 8.879, 5.029], [7.679, 3.862, 11.291], [8.918, 4.305, 6.018], [6.448, -0.083, 13.914], [3.576, 0.138, 23.218], [10.196, 7.135, 21.755], [6.062, 1.886, 21.455], [8.36, 5.302, 15.909], [6.06, 5.385, 21.462], [7.024, 3.653, 15.674], [7.362, 9.098, 17.34], [7.136, 3.68, 19.373], [8.927, 6.868, 17.15], [10.063, 7.012, 19.469], [0.811, 8.884, 21.462], [9.752, 3.115, 14.685], [0.809, 5.386, 21.468], [0.8, 0.175, 17.805], [7.457, -0.03, 19.444], [2.283, 1.886, 22.847], [6.091, 0.124, 18.062], [8.825, 3.634, 23.223], [8.786, 1.891, 21.259], [2.265, -0.024, 19.192], [1.73, 2.206, 18.141], [3.538, 1.893, 21.263], [10.075, 0.08, 19.51], [10.196, 3.636, 21.752], [3.41, 1.78, 19.145], [8.747, 6.639, 14.483], [8.341, 2.161, 15.79], [5.933, 3.64, 17.781], [6.061, 8.885, 21.46], [9.976, 1.488, 16.97], [10.225, 8.952, 17.466], [3.537, 8.884, 21.266], [3.574, 3.635, 23.221], [8.783, 5.385, 21.266], [2.282, 5.384, 22.852], [3.482, 8.892, 19.193], [7.453, 7.183, 19.394], [8.673, 8.786, 19.047], [2.282, 8.884, 22.85], [8.497, 5.341, 19.172], [8.825, 0.138, 23.213], [8.823, 7.136, 23.225], [7.531, 8.884, 22.848], [9.124, 3.843, 17.276], [10.199, 0.136, 21.746], [6.384, 3.634, 23.273], [3.534, 5.385, 21.265], [7.533, 1.886, 22.843], [3.573, 7.135, 23.22], [4.949, 0.136, 21.748], [6.386, 0.138, 23.273], [1.134, 3.634, 23.279], [0.559, 6.928, 17.509], [7.531, 5.384, 22.85], [4.549, 5.243, 17.584], [3.329, 5.523, 19.089], [1.136, 0.137, 23.273], [1.133, 7.138, 23.282], [6.383, 7.136, 23.275], [0.129, 5.45, 16.01], [4.733, 1.834, 17.646], [4.75, 0.198, 19.665], [4.945, 3.635, 21.748], [8.785, 8.882, 21.265], [9.934, 3.811, 19.648], [2.279, 7.449, 18.548], [0.811, 1.887, 21.46], [4.946, 7.133, 21.749], [4.297, 3.647, 19.528], [0.659, 3.613, 17.098], [4.597, 7.099, 19.609], [2.224, 10.055, 16.413], [1.379, 5.28, 11.297], [2.77, 6.646, 12.286], [3.689, 1.848, 13.547], [6.178, 6.643, 15.422], [0.382, -0.062, 12.962], [4.089, 8.225, 15.296], [8.736, 1.981, 19.086], [0.331, 6.755, 14.048], [4.759, 9.098, 17.713], [3.11, 8.824, 11.965], [6.786, -0.019, 12.333], [4.892, 7.53, 12.916], [10.094, 9.018, 14.247], [9.212, 1.129, 12.512], [7.209, 1.764, 17.441], [5.415, 2.99, 12.95], [5.948, 7.168, 17.698], [7.113, 5.314, 17.569], [8.519, 8.539, 15.547], [1.562, 5.073, 18.158]]}, "notes_on_the_results": {"known_limit": "Where our DFT code holds a lanthanide's 4f shell in the core, it uses pslibrary's PAW files with an added f projector. That projector was set by agreement with VASP, so a repeat in VASP isn't wholly independent. "}, "run_times": ["melt and quench of 2 cells with the learned potential PET-MAD, 64 runs (164 atoms): 1,967 to 5,433 s each on 4 vCPUs (AMD EPYC, Intel Xeon).", "r²SCAN relaxation in our DFT code, 128 runs (164 atoms): 155 to 978 s each on 16 vCPUs (AMD EPYC, Intel Xeon).", "HSE06 single point in our DFT code, 4 runs (164 atoms): 608 to 1,750 s each on 16 vCPUs (AMD EPYC, Intel Xeon)."]}